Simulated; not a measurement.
{"formula": "TaCuGe2", "space_group": "P4/nmm", "property": "plasma frequency and Fermi velocity", "method": {"name": "r²SCAN", "program": "The DFT code and BoltzTraP2 26.3.1", "known_error": "In our tests on 28 metals, its plasma frequencies missed the measured ones by 13% in the median and were mostly too high, most of all in the magnets Fe and FeSn, at 1.7 and 2.6 times the measured."}, "notes": ["BoltzTraP2 interpolated the bands from 7111 irreducible k-points. The sums over the Fermi surface are at 300 K, without spin–orbit coupling. The plasma frequency is Drude's, unscreened. All electrons are taken to have one mean free path λ, which isn't calculated. Correlations that make electrons heavier are left out."], "structure": {"origin_choice": 2, "cell": {"a": 3.67, "c": 8.945}, "sites": [["Ta", "2c", 0.25, 0.25, 0.2726], ["Cu", "2a", 0.75, 0.25, 0], ["Ge", "2b", 0.75, 0.25, 0.5], ["Ge", "2c", 0.25, 0.25, 0.816]], "relaxed_in": "r²SCAN", "starting_structure": "a calculated one from the Alexandria database"}, "values": {"plasma_frequency_eV": 2.18, "rms_fermi_velocity_1e5_m_per_s": 3.52, "resistivity_times_mean_free_path_1e-16_ohm_m2": 41.0, "lowest_plasma_frequency_eV": 1.71, "highest_plasma_frequency_eV": 2.38, "resistivity_times_mean_free_path_along_best_axis_1e-16_ohm_m2": 34.7, "resistivity_times_mean_free_path_along_worst_axis_1e-16_ohm_m2": 64.5}, "ground_state": {"method": "r²SCAN", "program": "dft", "energy_above_hull_meV_per_atom": 25, "magnetic_order": "none"}, "notes_on_the_results": {"notes": ["The plasma frequency is 2.38 eV in the ab plane and 1.71 along c, with a root mean square of 2.18. On their own k-mesh, these sums have 0.22 states per eV and atom at the Fermi level.", "The resistivity times λ is 34.7 × 10⁻¹⁶ Ω m² in the ab plane and 64.5 along c, with a harmonic mean of 41.0."]}, "run_times": {"this_property": ["r²SCAN single point with band energies, 2 runs (8 atoms, 384 k-points): 13 s (bands at 72 k-points) and 19 s (bands at 165 k-points) on 4 vCPUs (AMD EPYC).", "r²SCAN single point with band energies, 13 runs (8 atoms, 384 k-points): from 10 s (bands at 320 k-points) to 40 s (bands at 1,778 k-points) on 16 vCPUs, summing to 4.2 min.", "BoltzTraP2, band interpolation and Boltzmann transport, 5 runs (8 atoms, 4 bands): from 4 s (165 irreducible k-points) to 52 s (2,639 irreducible k-points) on 4 vCPUs (AMD EPYC), summing to 72 s.", "BoltzTraP2, band interpolation and Boltzmann transport (8 atoms, 4 bands, 7,111 irreducible k-points): 3.9 min on 32 vCPUs (Intel Xeon).", "Together these used 3.3 vCPU-hours."]}}